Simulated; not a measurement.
{"series": "Atoms on a site of Se, in monolayer WSSe", "what_changes": "what is put in", "about": "These values are gathered from the members' own records, and the series may have further members that aren't given here. A pair of members is compared in the methods that have both. The methods disagree on it if two put it in opposite orders, each by more than any stated margin, and it's otherwise too close to tell if one is within that margin. Signs are counted likewise. A percentage is null where the mean size is within the margin. Agreement between methods doesn't show that they're right.", "quantities": [{"quantity": "the neutral defect's formation energy, with every element from its own phase, in eV", "methods_and_checks": ["Plane-wave DFT, of single defects or pairs in free-standing monolayers, in cells of 72 to 252 sites at Γ, with no spin–orbit coupling. Each charge's lowest shape and spin was searched for, and charged cells are corrected to a lone defect. HSE06, r²SCAN+rVV10 and rev-vdW-DF2 are relaxed on their own lattices. The screened hybrid, whose exact exchange follows the sheet's screening, is a single point on HSE06's structure. X_Y is X on a site of Y, v a vacancy, ad an adatom and i an interstitial. The levels missed their lab check, by about 15% of the gap against 12 that were measured on substrates, and ordered those no better than chance. HSE06's type of doping was right in 24 of 26 cases. No formation energy was checked against a measurement."], "members": [{"member": "v_Se", "HSE06": 2.6, "r²SCAN+rVV10": 2.58, "rev-vdW-DF2": 2.39}, {"member": "H_Se", "HSE06": 2.41, "r²SCAN+rVV10": 2.38, "rev-vdW-DF2": 2.31}, {"member": "B_Se", "HSE06": 3.55, "r²SCAN+rVV10": 3.43, "rev-vdW-DF2": 3.28}, {"member": "C_Se", "HSE06": 3.26, "r²SCAN+rVV10": 3.05, "rev-vdW-DF2": 2.86}, {"member": "N_Se", "HSE06": 1.45, "r²SCAN+rVV10": 0.99, "rev-vdW-DF2": 0.9}, {"member": "O_Se", "HSE06": -1.65, "r²SCAN+rVV10": -2.05, "rev-vdW-DF2": -2.1}, {"member": "F_Se", "HSE06": -0.37, "r²SCAN+rVV10": -0.78, "rev-vdW-DF2": -0.63}, {"member": "Si_Se", "HSE06": 3.43, "r²SCAN+rVV10": 3.41, "rev-vdW-DF2": 3.16}, {"member": "P_Se", "note": "In rev-vdW-DF2 a carrier spreads over the cell, unlike in HSE06.", "HSE06": 1.62, "r²SCAN+rVV10": 1.5, "rev-vdW-DF2": 1.36}, {"member": "S_Se", "HSE06": -0.46, "r²SCAN+rVV10": -0.52, "rev-vdW-DF2": -0.57}, {"member": "Cl_Se", "HSE06": 1.44, "r²SCAN+rVV10": 1.04, "rev-vdW-DF2": 1.05}, {"member": "Ge_Se", "HSE06": 3.29, "r²SCAN+rVV10": 3.25, "rev-vdW-DF2": 2.93}, {"member": "As_Se", "note": "In rev-vdW-DF2 a carrier spreads over the cell, unlike in HSE06.", "HSE06": 1.86, "r²SCAN+rVV10": 1.76, "rev-vdW-DF2": 1.64}, {"member": "Br_Se", "HSE06": 1.95, "r²SCAN+rVV10": 1.85, "rev-vdW-DF2": 1.82}, {"member": "Sn_Se", "HSE06": 3.11, "r²SCAN+rVV10": 3.03, "rev-vdW-DF2": 2.78}, {"member": "Sb_Se", "HSE06": 2.46, "r²SCAN+rVV10": 2.42, "rev-vdW-DF2": 2.24}, {"member": "Te_Se", "HSE06": 0.96, "r²SCAN+rVV10": 1.0, "rev-vdW-DF2": 0.93}, {"member": "I_Se", "HSE06": 2.65, "r²SCAN+rVV10": 2.6, "rev-vdW-DF2": 2.48}, {"member": "W_Se", "HSE06": 6.3, "r²SCAN+rVV10": 6.34, "rev-vdW-DF2": 6.08}, {"member": "Au_Se", "HSE06": 3.4, "r²SCAN+rVV10": 3.49, "rev-vdW-DF2": 3.18}], "agreement": {"margin": 0.1, "all methods": {"on_each_member's_sign": {"agree": 20, "disagree": 0}, "on_each_pair's_order": {"agree": 177, "disagree": 0, "too_close_to_tell": 13}}, "r²SCAN+rVV10 against HSE06": {"on_each_member's_sign": {"agree": 20, "disagree": 0}, "on_each_pair's_order": {"agree": 178, "disagree": 0, "too_close_to_tell": 12}, "mean_difference": -0.124, "mean_absolute_difference_as_percent_of_the_mean_size": 5.9, "mean_absolute_difference_in_changes_between_members_as_percent_of_their_mean_size": 9.3}, "rev-vdW-DF2 against HSE06": {"on_each_member's_sign": {"agree": 20, "disagree": 0}, "on_each_pair's_order": {"agree": 179, "disagree": 0, "too_close_to_tell": 11}, "mean_difference": -0.258, "mean_absolute_difference_as_percent_of_the_mean_size": 10.7, "mean_absolute_difference_in_changes_between_members_as_percent_of_their_mean_size": 7.6}}}, {"quantity": "the (+1/0) level, in eV above the middle of each method's own gap", "methods_and_checks": ["Plane-wave DFT, of single defects or pairs in free-standing monolayers, in cells of 72 to 252 sites at Γ, with no spin–orbit coupling. Each charge's lowest shape and spin was searched for, and charged cells are corrected to a lone defect. HSE06, r²SCAN+rVV10 and rev-vdW-DF2 are relaxed on their own lattices. The screened hybrid, whose exact exchange follows the sheet's screening, is a single point on HSE06's structure. X_Y is X on a site of Y, v a vacancy, ad an adatom and i an interstitial. The levels missed their lab check, by about 15% of the gap against 12 that were measured on substrates, and ordered those no better than chance. HSE06's type of doping was right in 24 of 26 cases. No formation energy was checked against a measurement."], "members": [{"member": "v_Se", "note": "No such level was found in or near the gap."}, {"member": "H_Se", "note": "HSE06's gap is 2.24 eV.", "HSE06": -0.54, "screened hybrid": -0.51, "r²SCAN+rVV10": -0.5, "rev-vdW-DF2": -0.48}, {"member": "B_Se", "note": "HSE06's gap is 2.24 eV.", "HSE06": -1.25, "screened hybrid": -1.21, "r²SCAN+rVV10": -1.13, "rev-vdW-DF2": -1.09}, {"member": "C_Se", "note": "No such level was found in or near the gap."}, {"member": "N_Se", "note": "HSE06's gap is 2.24 eV.", "HSE06": -1.25, "screened hybrid": -1.2, "r²SCAN+rVV10": -1.08, "rev-vdW-DF2": -1.07}, {"member": "O_Se", "note": "No such level was found in or near the gap."}, {"member": "F_Se", "note": "HSE06's gap is 2.24 eV.", "HSE06": -0.13, "screened hybrid": -0.07, "r²SCAN+rVV10": -0.07, "rev-vdW-DF2": -0.08}, {"member": "Si_Se", "note": "HSE06's gap is 2.24 eV. The defect overlaps its images, so this value depends on the cell's size. In r²SCAN+rVV10 it moves by -0.17 eV from Γ to the zone's boundary. At the charge +1 the carrier is lower when spread over the cell in HSE06 and r²SCAN+rVV10, where a higher state that holds it is counted.", "HSE06": -1.47, "screened hybrid": -1.34, "r²SCAN+rVV10": -1.27, "rev-vdW-DF2": -1.28}, {"member": "P_Se", "note": "HSE06's gap is 2.24 eV. The defect overlaps its images, so this value depends on the cell's size.", "HSE06": -1.36, "screened hybrid": -1.31}, {"member": "S_Se", "note": "No such level was found in or near the gap."}, {"member": "Cl_Se", "note": "HSE06's gap is 2.24 eV.", "HSE06": 0.27, "screened hybrid": 0.28, "r²SCAN+rVV10": 0.27, "rev-vdW-DF2": 0.25}, {"member": "Ge_Se", "note": "HSE06's gap is 2.24 eV.", "HSE06": -1.09, "screened hybrid": -1.09, "r²SCAN+rVV10": -1.06, "rev-vdW-DF2": -0.95}, {"member": "As_Se", "note": "HSE06's gap is 2.24 eV. The defect overlaps its images, so this value depends on the cell's size.", "HSE06": -1.33}, {"member": "Br_Se", "note": "HSE06's gap is 2.24 eV.", "HSE06": 0.24, "screened hybrid": 0.23, "r²SCAN+rVV10": 0.23, "rev-vdW-DF2": 0.2}, {"member": "Sn_Se", "note": "HSE06's gap is 2.24 eV.", "HSE06": -0.85, "screened hybrid": -0.85, "r²SCAN+rVV10": -0.83, "rev-vdW-DF2": -0.76}, {"member": "Sb_Se", "note": "HSE06's gap is 2.24 eV.", "HSE06": -1.25, "screened hybrid": -1.21, "r²SCAN+rVV10": -1.15, "rev-vdW-DF2": -1.12}, {"member": "Te_Se", "note": "No such level was found in or near the gap."}, {"member": "I_Se", "note": "HSE06's gap is 2.24 eV.", "HSE06": 0.17, "screened hybrid": 0.16, "r²SCAN+rVV10": 0.16, "rev-vdW-DF2": 0.13}, {"member": "W_Se", "note": "HSE06's gap is 2.24 eV.", "HSE06": -0.33, "screened hybrid": -0.27, "r²SCAN+rVV10": -0.26, "rev-vdW-DF2": -0.28}, {"member": "Au_Se", "note": "HSE06's gap is 2.24 eV.", "HSE06": -0.28, "screened hybrid": -0.26, "r²SCAN+rVV10": -0.26, "rev-vdW-DF2": -0.27}], "agreement": {"margin": 0.1, "all methods": {"on_each_member's_sign": {"agree": 13, "disagree": 0, "too_close_to_tell": 1}, "on_each_pair's_order": {"agree": 78, "disagree": 0, "too_close_to_tell": 13}}, "screened hybrid against HSE06": {"on_each_member's_sign": {"agree": 13, "disagree": 0, "too_close_to_tell": 1}, "on_each_pair's_order": {"agree": 81, "disagree": 0, "too_close_to_tell": 10}, "mean_difference": 0.0336, "mean_absolute_difference_as_percent_of_the_mean_size": 4.9, "mean_absolute_difference_in_changes_between_members_as_percent_of_their_mean_size": 5.5}, "r²SCAN+rVV10 against HSE06": {"on_each_member's_sign": {"agree": 12, "disagree": 0, "too_close_to_tell": 1}, "on_each_pair's_order": {"agree": 68, "disagree": 0, "too_close_to_tell": 10}, "mean_difference": 0.0623, "mean_absolute_difference_as_percent_of_the_mean_size": 9.3, "mean_absolute_difference_in_changes_between_members_as_percent_of_their_mean_size": 10.4}, "rev-vdW-DF2 against HSE06": {"on_each_member's_sign": {"agree": 12, "disagree": 0, "too_close_to_tell": 1}, "on_each_pair's_order": {"agree": 71, "disagree": 0, "too_close_to_tell": 7}, "mean_difference": 0.0738, "mean_absolute_difference_as_percent_of_the_mean_size": 12.7, "mean_absolute_difference_in_changes_between_members_as_percent_of_their_mean_size": 13.0}}}, {"quantity": "the (0/-1) level, in eV above the middle of each method's own gap", "methods_and_checks": ["Plane-wave DFT, of single defects or pairs in free-standing monolayers, in cells of 72 to 252 sites at Γ, with no spin–orbit coupling. Each charge's lowest shape and spin was searched for, and charged cells are corrected to a lone defect. HSE06, r²SCAN+rVV10 and rev-vdW-DF2 are relaxed on their own lattices. The screened hybrid, whose exact exchange follows the sheet's screening, is a single point on HSE06's structure. X_Y is X on a site of Y, v a vacancy, ad an adatom and i an interstitial. The levels missed their lab check, by about 15% of the gap against 12 that were measured on substrates, and ordered those no better than chance. HSE06's type of doping was right in 24 of 26 cases. No formation energy was checked against a measurement."], "members": [{"member": "v_Se", "note": "HSE06's gap is 2.24 eV.", "HSE06": 0.71, "screened hybrid": 0.71, "r²SCAN+rVV10": 0.71, "rev-vdW-DF2": 0.73}, {"member": "H_Se", "note": "HSE06's gap is 2.24 eV. At the charge -1, r²SCAN+rVV10 has another shape or spin than HSE06, and rev-vdW-DF2 starts from that.", "HSE06": 0.56, "screened hybrid": 0.57, "r²SCAN+rVV10": 0.55, "rev-vdW-DF2": 0.46}, {"member": "B_Se", "note": "HSE06's gap is 2.24 eV.", "HSE06": -0.36, "screened hybrid": -0.31, "r²SCAN+rVV10": -0.27, "rev-vdW-DF2": -0.27}, {"member": "C_Se", "note": "HSE06's gap is 2.24 eV.", "HSE06": 0.23, "screened hybrid": 0.2, "r²SCAN+rVV10": 0.25, "rev-vdW-DF2": 0.31}, {"member": "N_Se", "note": "HSE06's gap is 2.24 eV.", "HSE06": -0.2, "screened hybrid": -0.17, "r²SCAN+rVV10": -0.12, "rev-vdW-DF2": -0.14}, {"member": "O_Se", "note": "No such level was found in or near the gap."}, {"member": "F_Se", "note": "HSE06's gap is 2.24 eV.", "HSE06": 0.98, "screened hybrid": 0.99, "r²SCAN+rVV10": 0.93, "rev-vdW-DF2": 0.69}, {"member": "Si_Se", "note": "HSE06's gap is 2.24 eV.", "HSE06": -0.21, "screened hybrid": -0.25, "r²SCAN+rVV10": -0.21, "rev-vdW-DF2": -0.12}, {"member": "P_Se", "note": "HSE06's gap is 2.24 eV. In rev-vdW-DF2 and r²SCAN+rVV10 with spin–orbit coupling a carrier spreads over the cell, unlike in HSE06.", "HSE06": -0.56, "screened hybrid": -0.51, "r²SCAN+rVV10": -0.43, "rev-vdW-DF2": -0.42}, {"member": "S_Se", "note": "No such level was found in or near the gap."}, {"member": "Cl_Se", "note": "HSE06's gap is 2.24 eV.", "HSE06": 1.12, "screened hybrid": 1.1, "r²SCAN+rVV10": 1.04, "rev-vdW-DF2": 0.83}, {"member": "Ge_Se", "note": "HSE06's gap is 2.24 eV.", "HSE06": 0.02, "screened hybrid": 0.04, "r²SCAN+rVV10": 0.02, "rev-vdW-DF2": 0.15}, {"member": "As_Se", "note": "HSE06's gap is 2.24 eV. In rev-vdW-DF2 and r²SCAN+rVV10 with spin–orbit coupling a carrier spreads over the cell, unlike in HSE06.", "HSE06": -0.55, "screened hybrid": -0.51, "r²SCAN+rVV10": -0.44, "rev-vdW-DF2": -0.4}, {"member": "Br_Se", "note": "HSE06's gap is 2.24 eV.", "HSE06": 1.11, "screened hybrid": 1.09, "r²SCAN+rVV10": 1.1, "rev-vdW-DF2": 1.04}, {"member": "Sn_Se", "note": "HSE06's gap is 2.24 eV.", "HSE06": 0.29, "screened hybrid": 0.31, "r²SCAN+rVV10": 0.29, "rev-vdW-DF2": 0.24}, {"member": "Sb_Se", "note": "HSE06's gap is 2.24 eV.", "HSE06": -0.35, "screened hybrid": -0.3, "r²SCAN+rVV10": -0.29, "rev-vdW-DF2": -0.27}, {"member": "Te_Se", "note": "No such level was found in or near the gap."}, {"member": "I_Se", "note": "HSE06's gap is 2.24 eV. At the charge -1 the same atoms were 0.3 eV lower as another defect, in r²SCAN+rVV10's rough search, which isn't counted.", "HSE06": 1.01, "screened hybrid": 0.97, "r²SCAN+rVV10": 1.0, "rev-vdW-DF2": 0.99}, {"member": "W_Se", "note": "HSE06's gap is 2.24 eV.", "HSE06": 0.78, "screened hybrid": 0.78, "r²SCAN+rVV10": 0.77, "rev-vdW-DF2": 0.78}, {"member": "Au_Se", "note": "HSE06's gap is 2.24 eV.", "HSE06": 0.72, "screened hybrid": 0.75, "r²SCAN+rVV10": 0.74, "rev-vdW-DF2": 0.74}], "agreement": {"margin": 0.1, "all methods": {"on_each_member's_sign": {"agree": 16, "disagree": 0, "too_close_to_tell": 1}, "on_each_pair's_order": {"agree": 115, "disagree": 1, "too_close_to_tell": 20}}, "screened hybrid against HSE06": {"on_each_member's_sign": {"agree": 16, "disagree": 0, "too_close_to_tell": 1}, "on_each_pair's_order": {"agree": 123, "disagree": 0, "too_close_to_tell": 13}, "mean_difference": 0.00941, "mean_absolute_difference_as_percent_of_the_mean_size": 4.7, "mean_absolute_difference_in_changes_between_members_as_percent_of_their_mean_size": 5.1}, "r²SCAN+rVV10 against HSE06": {"on_each_member's_sign": {"agree": 16, "disagree": 0, "too_close_to_tell": 1}, "on_each_pair's_order": {"agree": 123, "disagree": 0, "too_close_to_tell": 13}, "mean_difference": 0.02, "mean_absolute_difference_as_percent_of_the_mean_size": 7.0, "mean_absolute_difference_in_changes_between_members_as_percent_of_their_mean_size": 8.8}, "rev-vdW-DF2 against HSE06": {"on_each_member's_sign": {"agree": 16, "disagree": 0, "too_close_to_tell": 1}, "on_each_pair's_order": {"agree": 118, "disagree": 1, "too_close_to_tell": 17}, "mean_difference": 0.00235, "mean_absolute_difference_as_percent_of_the_mean_size": 17.2, "mean_absolute_difference_in_changes_between_members_as_percent_of_their_mean_size": 20.2}}}]}